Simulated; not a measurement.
{"reaction": "BCl3(CO) → BCl3 + CO", "what": "Loss of CO from carbonyltrichloroboron as a neutral molecule, in the gas", "ligands": {"CO": "carbonyl"}, "about": "Each species is calculated as one uncharged molecule in vacuum, in its lowest form found, whatever its form in a real solid, liquid or vapour. Molecules are chosen to fill series, and some have never been made.", "series": ["Loss of CO from MCl3(CO) as a neutral molecule, in the gas", "Loss of L from BCl3L as a neutral molecule, in the gas", "Loss of CO from B(CO)Z3 as a neutral molecule, in the gas"], "method": {"program": "The DFT code, in Gaussian basis sets, with all electrons and scalar relativity (X2C).", "structures": "Shapes, conformers and spins were searched with the learned potential OrbMol-v2. The lowest few of each spin were then relaxed in PBE0-D3(BJ), which also gave the harmonic vibrations. That used x2c-TZVPPall on C and H, and the energies' basis on other atoms.", "energies": "Single points on those structures, each with a search for lower electronic states, in x2c-TZVPPall (quadruple zeta from K on) with added diffuse functions, and with no counterpoise correction. Open shells are unrestricted, and so is a singlet where that lowers it. Each species has the spin that is lowest in ωB97M-V, which is the main method. ωB97M(2) is a double hybrid.", "CCSD(T)": "On restricted Hartree–Fock orbitals, in x2c-TZVPPall, plus MP2's change on going to x2c-QZVPPall with added diffuse functions. Hf to Hg instead have cc-pwCVTZ-PP and cc-pwCVQZ-PP, with core potentials. The valence is correlated, with any shells just under it, and the rest is frozen. It isn't extrapolated to a complete basis.", "thermal_terms": "An ideal gas at 1 bar, of rigid rotors with PBE0-D3(BJ)'s unscaled harmonic vibrations. The entropy of modes under about 100 cm⁻¹ is damped by Grimme's formula. Only one conformer counts, so entropies and free energies of floppy molecules are rough. All the methods share these terms, and the spin–orbit shift.", "charges_and_bond_orders": "Intrinsic charges and spin populations come from the DFT code's own form of intrinsic atomic orbitals, and bond orders are Wiberg–Mayer indices in similar orbitals.", "spin_orbit_coupling": "Only degenerate radicals' first-order lowering is counted, from their PBE0 orbitals, or for a free atom from the DFT code's built-in PBE atom."}, "check_against_measurements": "On 25 measured binding enthalpies of neutral ligands (mostly CO on transition metals, and amines and ethers on group 13), ωB97M-V is off by a mean of 13 kJ/mol (12%), and misses the marks that were set beforehand. Its changes between like molecules are 52% off, and 23 of the 27 clear ones have the right sign. The other methods' mean errors are PBE0-D3(BJ) 14% (a miss), r²SCAN-D4 17% (a miss), ωB97M(2) 27% (a miss), CCSD(T) 9.9% on 18. CCSD(T)'s leaves out 2 cases with a free Cu atom or opposed spins, withheld by a rule made after this check showed that such values can be far off.", "check_of_the_search": "Of 139 random reactions that were searched again, with 2.5 times the effort and other random starts, 0 of 263 species and 2 of 32 saddles came out over 4 kJ/mol lower. The largest fall in a barrier was 41 kJ/mol (13%). The reaction enthalpies moved by a mean of 0.1 kJ/mol (0.04%). That leaves out 1 whose repeat hadn't ended.", "products_less_reactants": {"enthalpy_at_298_K_kJ_per_mol": {"ωB97M-V": -20.3, "PBE0-D3(BJ)": 2.6, "r²SCAN-D4": 2.8, "ωB97M(2)": -18.4, "CCSD(T)": -21.9}, "agreement": "The 5 values leave its sign open, as at least one is within 4 kJ/mol of zero. They span 25 kJ/mol, or 122% of ωB97M-V's.", "its_parts_kJ_per_mol": {"ωB97M-V electronic energy": -14.7, "spin–orbit shift": 0.0, "PBE0-D3(BJ) zero-point energy": -7.7, "heating to 298 K": 2.2}, "PBE0-D3(BJ)_entropy_at_298_K_J_per_mol_K": 142, "ωB97M-V_Gibbs_energy_at_1_bar_kJ_per_mol": {"298 K": -63, "500 K": -92, "700 K": -121}, "D3(BJ)_dispersion's_part_of_PBE0's_value_kJ_per_mol": 7.3}, "the_broken_bond_in_PBE0-D3(BJ)": {"ligand": "CO", "distances_Å": {"B–C": 1.633}, "bond_order": 0.81, "relaxed_force_constant_N_per_m": 156, "ligand's_intrinsic_charge_e": 0.4, "ligand's_Bader_charge_e": -0.06, "electronic_energy_to_part_the_unrelaxed_fragments_kJ_per_mol": 81, "their_relaxation_afterwards_kJ_per_mol": {"the rest": -72, "the ligand": 0}}, "ceilings_on_the_rate": {"method": "A rough ceiling, as no path was searched: the equilibrium constant, times the rate at which the two products would rejoin if every collision of hard spheres 5 Å across did so, and at most kT/h. A barrier to rejoining, a change of spin or the need to line up makes the real rate lower, perhaps by powers of ten. It's the forward rate alone, in the high-pressure limit, so a small molecule at a reactor's pressure can be far slower, and a surface far faster. The rates aren't checked against measurements, and an error of 10 kJ/mol changes one 8-fold at 300 °C. The methods share their entropies, whose error can be tenfold too, and isn't in the spread.", "200 °C": "In every method it's at the cap that kT/h sets, 10^13.0 per s, so the energies don't limit it.", "300 °C": "In every method it's at the cap that kT/h sets, 10^13.1 per s, so the energies don't limit it.", "400 °C": "In every method it's at the cap that kT/h sets, 10^13.1 per s, so the energies don't limit it."}, "species": [{"species": "BCl3(CO)", "name": "carbonyltrichloroboron", "formula": "CBCl3O", "spin": "singlet", "starts_relaxed": {"by the learned potential": 32, "by DFT, until clearly higher": 5}, "in_PBE0-D3(BJ)": {"bonds_to_the_centre": [{"ligand": "Cl", "count": 3, "distances_Å": {"B–Cl": 1.815}, "bond_order": 0.97, "relaxed_force_constant_N_per_m": 233, "ligand's_intrinsic_charge_e": -0.14}, {"ligand": "CO", "count": 1, "distances_Å": {"B–C": 1.633}, "bond_order": 0.81, "relaxed_force_constant_N_per_m": 156, "ligand's_intrinsic_charge_e": 0.4}], "angles_degrees": {"C–B–Cl": [103], "Cl–B–Cl": [115]}, "centre's_charge_e": {"intrinsic": 0.03, "Bader": 2.04}, "dipole_moment_D": 2.79, "highest_filled_level_eV": -8.7, "orbital_gap_eV": 5.95, "zero_point_energy_kJ_per_mol": 41.4, "entropy_at_298_K_J_per_mol_K": 345, "strongest_harmonic_infrared_bands_[cm⁻¹,km/mol]": [[256, 10], [514, 22], [700, 29], [795, 382], [2294, 277]], "atoms_Å": "B 0.000 0.000 0.000; Cl 1.158 -1.083 -0.883; Cl 0.468 1.753 0.053; Cl -0.653 -0.671 1.554; C -1.309 0.004 -0.976; O -2.203 0.008 -1.646"}}, {"species": "BCl3", "name": "boron trichloride", "formula": "BCl3", "spin": "singlet", "starts_relaxed": {"by the learned potential": 16, "by DFT, until clearly higher": 3}, "in_PBE0-D3(BJ)": {"bonds_to_the_centre": [{"ligand": "Cl", "count": 3, "distances_Å": {"B–Cl": 1.737}, "bond_order": 1.21, "relaxed_force_constant_N_per_m": 364, "ligand's_intrinsic_charge_e": -0.05}], "angles_degrees": {"Cl–B–Cl": [120]}, "centre's_charge_e": {"intrinsic": 0.14, "Bader": 2.07}, "dipole_moment_D": 0.0, "highest_filled_level_eV": -9.11, "orbital_gap_eV": 7.33, "zero_point_energy_kJ_per_mol": 20.2, "entropy_at_298_K_J_per_mol_K": 290, "strongest_harmonic_infrared_bands_[cm⁻¹,km/mol]": [[252, 1], [456, 4], [973, 698]], "atoms_Å": "B 0.000 0.000 0.000; Cl 0.455 -1.062 -1.298; Cl -0.005 1.720 -0.246; Cl -0.449 -0.658 1.544"}}, {"species": "CO", "name": "carbon monoxide", "formula": "CO", "smiles": "[C-]#[O+]", "spin": "singlet"}], "run_times": ["search over shapes, conformers and spins, with the learned potential OrbMol-v2, 3 runs (2 to 6 atoms): 11 to 47 s each on 4 vCPUs (AMD EPYC, Intel Xeon).", "PBE0-D3(BJ) relaxations and vibrations, in the DFT code, 3 runs (2 to 6 atoms): 6 to 290 s each on 4 vCPUs (AMD EPYC).", "single points in four functionals, with PBE0's charges and bond orders, in the DFT code, 3 runs (2 to 6 atoms): 9 to 63 s each on 4 vCPUs (AMD EPYC).", "CCSD(T) in a triple-zeta basis, and MP2 in a quadruple-zeta one, in the DFT code, 2 runs (4 to 6 atoms): 7 to 44 s each on 8 vCPUs (AMD EPYC).", "CCSD(T) in a triple-zeta basis, and MP2 in a quadruple-zeta one, in the DFT code (2 atoms): 3 s on 4 vCPUs (AMD EPYC).", "PBE0-D3(BJ) single points of the two unrelaxed fragments, in the DFT code (4 atoms): 7 s on 4 vCPUs (AMD EPYC)."]}